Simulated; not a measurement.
{"formula": "BaZrN2", "space_group": "P4/nmm", "property": "point defect", "of": {"defect": "O on N's site", "site": ["N", "2c", 0.25, 0.25, 0.6755]}, "method": {"name": "r²SCAN supercell at one k-point, searched from several starting structures in PBEsol, corrected for its size, and set against HSE06's band edges", "program": "VASP 6.6.1, with our DFT code for the band edges and the permittivity, and pydefect 0.10.1 for the correction", "known_error": "Twenty donors' levels were 0.15 eV from measured ones on average, but the seven deeper than 0.1 eV were 0.4 off and the worst 1.4; formation energies were 0.5 eV off for Schottky and Frenkel pairs, nearly all in halides, and a like calculation of neutral oxygen vacancies was 0.8 eV off."}, "notes": ["Only the nearest neighbours are listed, so longer bonds may be left out.", "The remaining notes are on the crystal's structure and ground state.", "The gap in r²SCAN is typically 20 to 30% too narrow, by our tests."], "caution": "Some of these results are doubtful; see the notes after them.", "structure": {"origin_choice": 2, "cell": {"a": 4.17, "c": 8.404}, "sites": [["Ba", "2c", 0.25, 0.25, 0.3481], ["Zr", "2c", 0.25, 0.25, 0.9124], ["N", "2a", 0.75, 0.25, 0], ["N", "2c", 0.25, 0.25, 0.6755]], "relaxed_in": "r²SCAN", "starting_structure": "a calculated one from the Materials Project"}, "values": {"host_band_gap_eV": 2.07, "stable_charges": [1, 0], "transition_levels": [{"charges": "+1/0", "above_valence_band_eV": 2.06, "below_conduction_band_eV": 0.0, "kind": "shallow donor"}], "formation_energy_with_fermi_level_at_valence_band_top_eV": {"+1": -1.88, "0": 0.18}, "formation_energy_with_fermi_level_in_mid_gap_eV": -0.85, "growth_for_these_energies": {"favours_the_defect": "most", "chemical_potentials_from_elements_at_0_K_eV": {"O": -5.43, "N": -2.14}, "in_equilibrium_with": ["solid BaO from the Materials Project", "solid ZrN from our own calculations"]}}, "ground_state": {"method": "r²SCAN", "program": "our DFT code", "energy_above_hull_meV_per_atom": 0, "magnetic_order": "none"}, "notes_on_the_results": {"notes": ["Charges from +1 to −1 were calculated, in a supercell of 64 atoms whose images lie 11.8 Å apart. There, at one mean-value k-point, away from Γ, VASP relaxed eight defect structures with PBEsol, and then, with r²SCAN, the best at each charge that the defect held. A relaxation stops, often at its first step in the second functional, once it is predicted to gain under 4 meV more in the first or 8 meV in the second, and that gain is counted. One that runs out of steps may have up to 50 meV left. The size correction (after Kumagai and Oba) uses a static permittivity of 22 to 34 by axis. Of two sites it is on the one that is lowest at a charge of +1, by 0.89 eV in PBEsol. Its other charges were started only there, and on another site its levels may differ.", "Aligned by the mean electrostatic potential, HSE06's valence-band top lies 0.48 eV below r²SCAN's, and its conduction-band bottom 0.15 eV above r²SCAN's, whose gap is 1.43 eV with the supercell's settings. Unless it is said below, a deep level stays put while those edges move, so its depth changes by that edge's shift.", "The level (+1/0) is shallow: no deeper state of its electron was found by a search that began in PBEsol, and a hydrogen-like model with a calculated band mass of 0.33 free-electron masses binds it by under 0.01 eV.", "At a charge of +1, it has 1 Zr at 1.99 Å and 1 Ba at 2.76 Å, where N had 1 Zr at 1.99 Å and 1 Ba at 2.75 Å.", "At a charge of −1 the extra electrons spread widely from each of the search's usual starting structures that settled in PBEsol, whose conduction band lies too low. So three distorted starting structures were relaxed again at a k-point where that band lies 0.85 eV higher. None gave a settled structure with those electrons localised in the gap. A DX centre isn't ruled out.", "N₂ and O₂ are taken as no richer than at 1000 K and 1 bar, and all else is at 0 K. With the Fermi level less than 1.88 eV above the valence-band top its energy is below zero, so it would form until it had pushed the Fermi level back.", "The remaining notes are on the crystal's structure and ground state.", "Learned potentials relaxed some other structures of this formula and put them higher, and DFT didn't calculate them, so one may still be lower."]}, "run_times": {"this_property": ["Our DFT code, r²SCAN single point (8 atoms, 64 k-points): 3 s on 4 vCPUs (Intel Xeon 6975P-C).", "Our DFT code, HSE06 single point with band energies (8 atoms, 128 k-points, bands at 1 k-point): 24 s on 16 vCPUs (AMD EPYC).", "Our DFT code, r²SCAN single point with band energies (8 atoms, 128 k-points, bands at 4 k-points): 4 s on 4 vCPUs (Intel Xeon 6975P-C).", "Our DFT code, r²SCAN DFPT Γ-point phonons, permittivity and Born charges with their ground state (8 atoms, 144 k-points, further k-points of its own for the field's response): 68 s on 4 vCPUs (Intel Xeon 6975P-C).", "pydefect, finite-size charge corrections, 7 runs: 2 to 3 s each on 4 vCPUs, summing to 15 s.", "Its runs, timed or not, include those on the perfect crystal, and any on an element, but not those behind its hull of competing phases."]}}